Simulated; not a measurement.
{"formula": "Mg2Rh2AgZn5", "space_group": "P4/mbm", "property": "Bader charges", "method": {"name": "r²SCAN, with Bader's analysis of the density", "program": "our DFT code", "known_error": "In our tests on over 100 crystals, our DFT code's and VASP's mean charges of an element differed by 0.01 e in the median, and by about 0.3 e at most, in perchlorates, where our DFT code's match a calculation with all the electrons."}, "notes": ["A Bader charge is not an oxidation state: in a salt it's usually smaller, and in an alloy it also counts how the atoms share the space.", "Our own script averages the atoms' charges, and gives any maximum of the density on a bond between two like atoms of a non-metal or metalloid to those atoms.", "Electrons between the atoms, as in an electride, count as an atom's unless the density has a maximum there."], "structure": {"cell": {"a": 8.925, "c": 3.978}, "sites": [["Mg", "4g", 0.1704, 0.6704, 0], ["Rh", "4g", 0.3761, 0.8761, 0], ["Ag", "2a", 0, 0, 0], ["Zn", "2c", 0, 0.5, 0.5], ["Zn", "8j", 0.0742, 0.2029, 0.5]], "relaxed_in": "r²SCAN", "starting_structure": "a calculated one from the Alexandria database"}, "values": {"mean_charges_e": {"Mg": 1.57, "Rh": -1.47, "Ag": -0.31, "Zn": 0.02}, "mean_basin_volumes_Å3": {"Mg": 6.3, "Rh": 23.2, "Ag": 20.1, "Zn": 15.9}}, "ground_state": {"method": "r²SCAN", "program": "our DFT code", "energy_above_hull_meV_per_atom": 82, "magnetic_order": "none"}, "run_times": {"this_property": ["Our DFT code, r²SCAN single point with Bader charges (20 atoms, 288 k-points): 29 s on 16 vCPUs (Intel Xeon)."]}}